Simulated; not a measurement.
{"formula": "AgAuF5", "space_group": "P-1", "property": "surface energy and band edges", "of": {"face": "(0 1 0)", "termination": "half a plane of Au, with F at 0.42 Å beneath it as cut"}, "method": {"name": "r²SCAN on a slab, with HSE06 for the band edges that are marked so", "program": "dft", "known_error": "Magnets with a gap are untested, and on ten faces of other crystals ionisation energies were on average 0.8 eV too low in r²SCAN and 0.4 eV off in HSE06, and up to 1.7 and 1.1 too low."}, "notes": ["The slab was started in the crystal's magnetic order, and no other was tried at the face.", "The moments are sizes, for each element's outermost atoms, however deep those lie. Each is within a sphere whose radius is about 0.4 of its atom's shortest bond, so a change in that bond at the face changes the value by that alone.", "The cut leaves half of one plane on each side, and a face that ends in a whole plane can have very different values.", "The cut breaks 8.4 Au–F (1.93 to 1.94 Å) bonds per nm², for the two new faces together.", "The slab's atoms weren't shaken in DFT, so any distortion that orders the orbitals at the face may have been missed. In our tests with a U on six faces whose ions have a choice of orbitals, shaking lowered two surface energies, by 12 and 23%.", "Spin–orbit coupling is left out, which can narrow the gap, and move a band edge by tenths of an eV if that has Au character.", "The slab is bare and stoichiometric. A learned potential (PET-OMat) chose its cut and starting positions, from which r²SCAN relaxed it, with its middle held. A reconstruction may have been missed.", "The remaining notes are on the crystal's structure and ground state.", "r²SCAN can choose the wrong magnetic order, or give one to a crystal that really has none."], "caution": "Some of these results are doubtful; see the notes after them.", "values": {"surface_energy_J_per_m2": 0.18, "ionisation_energy_eV": 8.38, "electron_affinity_eV": 7.68, "ionisation_energy_hse06_eV": 9.58, "electron_affinity_hse06_eV": 7.11, "gap_at_face_eV": 0.7, "tensile_surface_stress_averaged_over_directions_N_per_m": 0.4, "outer_atoms_move_out_from_slab_middle_A": {"Au": -0.64}, "moment_within_spheres_of_topmost_atoms_μB": {"Ag": 0.4}, "their_moment_within_spheres_in_the_crystal_μB": {"Ag": 0.36}}, "structure": {"cell": {"a": 4.031, "b": 4.741, "c": 5.992, "alpha": 92.99, "beta": 100.6, "gamma": 106.64}, "sites": [["Ag", "1a", 0, 0, 0], ["Au", "1g", 0, 0.5, 0.5], ["F", "1d", 0.5, 0, 0], ["F", "2i", 0.1264, 0.4066, 0.8082], ["F", "2i", 0.214, 0.2234, 0.3798]], "relaxed_in": "r²SCAN", "starting_structure": "a calculated one, made by putting other elements into a structure from the Materials Project or the Crystallography Open Database and relaxing it with the learned potential PET-OMat", "slab": {"atoms": 70, "thickness_A": 22.6, "surface_cell": {"a": 5.99, "b": 8.06, "gamma": 100.6}}}, "ground_state": {"method": "r²SCAN", "program": "dft", "energy_above_hull_meV_per_atom": 0, "magnetic_order": "antiferromagnetic"}, "notes_on_the_results": {"notes": ["Relaxing forms new Au–F bonds of 1.93 Å in place of severed ones.", "It moves Au atoms by up to 1.6 Å, so the values are of a face that has rearranged, and may no longer end as it was cut.", "The remaining notes are on the crystal's structure and ground state.", "Without a U, the gap in r²SCAN of a compound with moments on an open d shell can be several times too narrow."]}, "run_times": {"this_property": ["The learned potential PET-OMat, first guess at the structure, which DFT may not use (14 atoms): 8 s on 4 vCPUs (AMD EPYC).", "The learned potential PET-OMat, screening and relaxations of candidate slabs, 4 runs: from 91 s (at most 96 atoms, 1 face) to 13 min (at most 96 atoms, 16 faces) on 16 vCPUs (AMD EPYC), summing to 20 min.", "r²SCAN relaxation in a fixed cell, 6 runs (spin-polarised, cell with vacuum): from 68 s (70 atoms, 9 k-points, 4 steps) to 3.8 min (84 atoms, 9 k-points, 10 steps) on 16 vCPUs (AMD EPYC), summing to 12 min.", "r²SCAN single point, 12 runs (spin-polarised): from 10 s (14 atoms, 160 k-points) to 2.8 min (70 atoms, 20 k-points, cell with vacuum) on 16 vCPUs (AMD EPYC), summing to 11 min.", "r²SCAN single point with band energies, 4 runs (spin-polarised): from 11 s (14 atoms, 84 k-points, bands at 1 k-point) to 4.9 min (70 atoms, 20 k-points, bands at 29 k-points, cell with vacuum) on 16 vCPUs (AMD EPYC), summing to 12 min.", "r²SCAN single point with band energies (14 atoms, 36 k-points, bands at 1 k-point, spin-polarised): 14 s on 4 vCPUs (AMD EPYC).", "HSE06 single point with band energies (14 atoms, 36 k-points, bands at 6 k-points, spin-polarised): 37 s on 16 vCPUs (AMD EPYC).", "HSE06 single point, 3 runs (6 k-points, spin-polarised, cell with vacuum): from 2.9 min (42 atoms) to 5.0 min (56 atoms) on 16 vCPUs (AMD EPYC), summing to 11 min.", "Together these used 18 vCPU-hours.", "These runs were for 3 cuts of its faces together."]}}